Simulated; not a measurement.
{"formula": "SrCr6S8", "space_group": "R-3", "property": "band gap", "method": {"name": "HSE06, without phonons or spin–orbit coupling", "program": "dft", "known_error": "In our tests on 44 magnetic insulators of 3d metals, HSE06 missed the measured gap, mostly an edge of absorption, by 0.7 eV on average, and was usually too wide."}, "notes": ["Whether the gap is direct is judged in the zone of the magnetic cell, which is twice as large as the crystal's primitive cell and folds its bands.", "HSE06 can open a false gap in a magnetic chalcogenide, pnictide or intermetallic compound of V, Cr, Fe, Co or Ni that is really a metal, or make a real gap far too wide: in one of our tests three times the measured one.", "The remaining notes are on the crystal's structure and ground state.", "r²SCAN can give a metal moments that are too large, or that the real one lacks, and can choose the wrong order.", "r²SCAN's large moments on Cr made several metals' volumes over 5% too large in our tests.", "r²SCAN puts the magnetic metals Cr, Fe and Co too low in energy beside many of their compounds, so this crystal's energy above the hull may be too high."], "caution": "The crystal's structure or ground state is in some doubt; see the notes after the results.", "values": {"band_gap_eV": 0.69, "gap_type": "indirect", "least_direct_gap_eV": 0.72}, "structure": {"cell": {"a": 9.285, "c": 11.37}, "sites": [["Sr", "3a", 0, 0, 0], ["Cr", "18f", 0.018, 0.1924, 0.3947], ["S", "6c", 0, 0, 0.2558], ["S", "18f", 0.0212, 0.388, 0.2511]], "relaxed_in": "r²SCAN", "starting_structure": "a calculated one from the Alexandria database"}, "ground_state": {"method": "r²SCAN", "program": "dft", "energy_above_hull_meV_per_atom": 29, "band_gap_eV": 0.0, "magnetic_order": "antiferromagnetic"}, "notes_on_the_results": {"notes": ["The structure was relaxed as a metal's, since r²SCAN leaves it no gap.", "The remaining notes are on the crystal's structure and ground state.", "In its magnetic order, a distortion strains the crystal by up to 0.8% and shifts atoms by up to 0.06 Å, which is averaged out in the structure that is given.", "The ground state's bands, in r²SCAN, touch or overlap only slightly, and that functional can close a real gap."]}, "run_times": {"this_property": ["HSE06 single point with band energies, 3 runs (30 atoms, 3×3×3 k-mesh, bands at 7 k-points, spin-polarised): 82 s to 2.4 min each on 32 vCPUs (AMD EPYC), summing to 5.5 min.", "PBEsol+U single point, 2 runs (30 atoms, 8 k-points, spin-polarised): 22 to 25 s each on 4 vCPUs (AMD EPYC).", "PBEsol+U search for the lowest filling of the orbitals (30 atoms, 8 k-points, spin-polarised, light settings): 6.4 min on 4 vCPUs (AMD EPYC).", "Together these used 3.4 vCPU-hours."]}}